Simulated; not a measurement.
{"formula": "BeZnSn2As4", "space_group": "I-4", "property": "lattice thermal conductivity", "of": {"temperature_K": 600}, "method": {"name": "the phonons' Boltzmann equation with three-phonon, four-phonon and isotope scattering, and wave-like tunnelling between branches, on forces from r²SCAN", "program": "The DFT code, phono3py 4.13 and FourPhonon 1.3, with our own scripts for the force constants", "known_error": "In our test of r²SCAN near 300 K on 44 crystals that are bonded in three dimensions, it lay typically 13% above single crystals' measured values and 50% above polycrystals', and one in ten was off by a factor of 2."}, "notes": ["Be and Zn are ordered here on sites with like surroundings, over which a real sample may mix them at random. The conductivity is the ordered model's. Scattering by disorder is left out, so the disordered alloy's may be several times lower, above all where it mixes unlike masses.", "The conductivity is a mean over directions, for the perfect lattice as it is at 0 K, whether or not that survives to this temperature.", "The force constants were fitted to the forces in 178 randomly displaced supercells, with Born charges found by perturbation theory with r²SCAN.", "The strongest bonds set the cubic forces' share, which says little of a loosely held atom.", "The carriers' medians are weighted by the heat that each mode carries, and that of the free path needn't be the product of the other two. These medians follow whichever modes still carry the heat, so more scattering can raise them.", "Branches are counted from the lowest at each wavevector.", "The phonons' mesh has 1,210 wavevectors, and a listed mode's share of the heat is that of all its equivalent wavevectors together. The modes nearest Γ also stand for the longer waves that the mesh misses, so their shares, and those of the lowest frequencies, depend on the mesh. The four-phonon rates are sampled at random, so the lifetime and share of a mode that is scattered mostly that way can be far off.", "Tunnelling between branches is in the conductivity, and is left out of the shares of the heat and of the medians.", "The grains' walls are taken to scatter every phonon. The values by axis within one grain have the bulk crystal's tunnelling.", "An element's sites are numbered in the order in which the structure lists them.", "Wavevectors q are in the reciprocal axes of the conventional cell.", "The values leave out spin–orbit coupling.", "The remaining notes are on the crystal's structure and ground state.", "With spin–orbit coupling a gap in r²SCAN is usually too narrow, so it needn't be nearer the real one than the gap without."], "values": {"conductivity_W_per_m_K": 8.2, "conductivity_by_axis_W_per_m_K": {"a": 8.6, "b": 8.6, "c": 7.4}, "isotopically_pure_conductivity_W_per_m_K": 8.4, "conductivity_in_100_nm_grains_W_per_m_K": 4.2, "conductivity_by_axis_within_one_100_nm_grain_W_per_m_K": {"a": 4.4, "b": 4.4, "c": 3.7}, "frequency_below_which_heat_is_carried_in_100_nm_grains_cm-1": {"50%": 58, "90%": 114}, "percent_of_heat_by_the_lowest_three_branches_in_100_nm_grains": 66, "lattice_thermal_diffusivity_mm2_per_s": 4.8, "isochoric_heat_capacity_MJ_per_m3_K": 1.7, "heat_carriers": {"median_free_path_nm": 93, "median_speed_km_per_s": 2.2, "median_lifetime_ps": 36, "percent_of_heat_capacity_that_carries_half_the_heat": 0.93}, "frequency_below_which_heat_is_carried_cm-1": {"50%": 46, "90%": 91}, "percent_of_heat_by_frequency_cm-1": {"0 to 20": 13, "20 to 40": 27, "40 to 60": 31, "60 to 80": 15, "80 to 100": 6, "100 to 120": 3, "over 120": 5}, "percent_of_heat_by_branch": {"1": 32, "2": 23, "3": 27, "4": 3, "5": 3, "6": 2, "7 to 24": 10}, "modes_that_carry_the_most_heat": [{"branch": 3, "at": "q = (1/11, 0, 0)", "equivalent_wavevectors": 4, "frequency_cm-1": 23, "speed_km_per_s": 4.3, "lifetime_ps": 190, "percent_of_heat": 5.6}, {"branch": 1, "at": "q = (1/11, 0, 1/5)", "equivalent_wavevectors": 8, "frequency_cm-1": 18, "speed_km_per_s": 2.2, "lifetime_ps": 270, "percent_of_heat": 3.9}, {"branch": 1, "at": "q = (1/11, 0, 0)", "equivalent_wavevectors": 4, "frequency_cm-1": 16, "speed_km_per_s": 3.0, "lifetime_ps": 200, "percent_of_heat": 2.7}, {"branch": 3, "at": "q = (0, 0, 1/5)", "equivalent_wavevectors": 2, "frequency_cm-1": 25, "speed_km_per_s": 4.3, "lifetime_ps": 150, "percent_of_heat": 2.5}, {"branch": 2, "at": "q = (1/11, 0, 0)", "equivalent_wavevectors": 4, "frequency_cm-1": 16, "speed_km_per_s": 2.9, "lifetime_ps": 170, "percent_of_heat": 2.3}, {"branch": 1, "at": "q = (1/11, 1/11, 0)", "equivalent_wavevectors": 4, "frequency_cm-1": 16, "speed_km_per_s": 2.1, "lifetime_ps": 340, "percent_of_heat": 2.1}, {"branch": 3, "at": "q = (1/11, 0, 1/5)", "equivalent_wavevectors": 8, "frequency_cm-1": 37, "speed_km_per_s": 4.5, "lifetime_ps": 36, "percent_of_heat": 2.1}, {"branch": 3, "at": "q = (1/11, 1/11, 0)", "equivalent_wavevectors": 4, "frequency_cm-1": 36, "speed_km_per_s": 4.5, "lifetime_ps": 70, "percent_of_heat": 2.0}], "heat_capacity_weighted_anharmonic_linewidth_percent_of_frequency": 1.4, "cubic_forces_at_classical_thermal_displacements_percent_of_harmonic": 24, "four_phonon_percent_of_heat_carrying_phonons_scattering": 18, "tunnelling_percent_of_conductivity": 1}, "structure": {"cell": {"a": 5.73, "c": 11.554}, "sites": [["Be", "2a", 0, 0, 0], ["Zn", "2c", 0, 0.5, 0.25], ["Sn", "2b", 0, 0, 0.5], ["Sn", "2d", 0, 0.5, 0.75], ["As", "8g", 0.2119, 0.2362, 0.1197]], "relaxed_in": "r²SCAN", "starting_structure": "a calculated one from the Open Quantum Materials Database"}, "ground_state": {"method": "r²SCAN", "program": "dft", "energy_above_hull_meV_per_atom": 5, "magnetic_order": "none"}, "notes_on_the_results": {"notes": ["The conductivity would be 26% higher without four-phonon scattering, and 1% lower in the relaxation-time approximation.", "Our own correction for the longest sound waves, which phono3py's mesh samples poorly, gives 12% of the conductivity.", "By the fitted force constants, the lowest optical mode at Γ is 75 cm⁻¹, moving the atoms mostly perpendicular to c, with 48% of its kinetic energy on Sn (31% on Sn1 and 17% on Sn2), 39% on As and 12% on Zn; and the lowest mode of the waves that double the cell, at q = (1/2, 1/2, 0), is 53 cm⁻¹, moving the atoms mostly perpendicular to c, with 41% of its kinetic energy on As, 39% on Sn (38% on Sn2) and 19% on Zn.", "A separate calculation of its harmonic spectrum, by frozen waves, found no imaginary mode at its own wavevectors.", "The remaining notes are on the crystal's structure and ground state.", "At its size, the gap in r²SCAN is typically 20 to 40% too narrow, by our tests, and can be under half the real one."]}, "run_times": {"this_property": ["Drawing of randomly displaced supercells: 1 s on 4 vCPUs (Intel Xeon).", "r²SCAN single point, 100 runs: from 8 s (32 atoms, 12 k-points) to 20 s (40 atoms, 16 k-points) on 16 vCPUs (AMD EPYC), summing to 20 min.", "r²SCAN single point, 82 runs: from 17 s (24 atoms, 9 k-points) to 53 s (24 atoms, 18 k-points) on 4 vCPUs, summing to 36 min.", "r²SCAN DFPT permittivity and Born charges with their ground state (8 atoms, 200 k-points, further k-points of its own for the field's response): 72 s on 16 vCPUs (AMD EPYC).", "phono3py and FourPhonon, phonon Boltzmann transport with three-phonon scattering and randomly sampled four-phonon processes, after a fit of force constants to given forces (8 atoms, 1,210 three-phonon q-points): 3.1 min on 16 vCPUs (AMD EPYC).", "Together these used 9.0 vCPU-hours."]}}